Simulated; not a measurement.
{"formula": "CeHBrCl", "space_group": "P6_3mc", "property": "electric field gradients and quadrupole couplings", "method": {"name": "r²SCAN+rVV10", "program": "dft", "known_error": "In our tests on 74 crystals, none a known magnet or with a U, 83 quadrupole couplings lay typically 10% from the measured ones, but small ones can be far off, and in four salts with nearly degenerate d orbitals Fe's Mössbauer splittings were mostly 1.6 to 3 times too large."}, "notes": ["The gradients are for atoms at rest. Vzz is the tensor's principal value of largest size. A coupling is the size of eQVzz/h, for the isotope's tabulated quadrupole moment Q (Stone, IAEA, INDC(NDS)-0833, 2021).", "Spin–orbit coupling is left out, which can move the gradients at and beside Ce. In our tests it moved some heavy elements' by next to nothing, and Bi's in Bi₂Se₃ by over half.", "The gradients are those of the magnetic state, whose order, uneven filling of the orbitals or slight distortion can give a site a gradient or an asymmetry that the structure's symmetry forbids. Where it makes a site's atoms differ, the largest is given. An NQR line leaves out the hyperfine field of that order, which would split it.", "Our tests had no ²H.", "The remaining notes are on the crystal's structure and ground state.", "r²SCAN leaves the 4f electron of trivalent Ce at the Fermi level, which can make an insulator a metal. A partly filled 4f shell has several states in r²SCAN, and a calculation can end in one that is up to 0.1 eV per atom above the lowest.", "r²SCAN+rVV10 can choose the wrong magnetic order, or give one to a crystal that really has none."], "caution": "The crystal's structure or ground state is in some doubt; see the notes after the results.", "structure": {"cell": {"a": 4.002, "c": 13.402}, "sites": [["Ce", "2a", 0, 0, 0], ["H", "2b", "1/3", "2/3", 0.0015], ["Br", "2b", "1/3", "2/3", 0.6465], ["Cl", "2b", "1/3", "2/3", 0.3697]], "relaxed_in": "r²SCAN+rVV10", "starting_structure": "a calculated one from the Open Quantum Materials Database"}, "values": {"sites": {"Ce": {"Vzz_1e21_V_per_m2": null}, "H": {"Vzz_1e21_V_per_m2": -0.42, "asymmetry": 0.0, "isotope": "2H", "quadrupole_coupling_size_MHz": 0.029, "highest_NQR_line_MHz": 0.022}, "Br": {"Vzz_1e21_V_per_m2": 2.21, "asymmetry": 0.1, "isotope": "79Br", "quadrupole_coupling_size_MHz": 16.5, "highest_NQR_line_MHz": 8.27}, "Cl": {"Vzz_1e21_V_per_m2": -0.24, "asymmetry": 0.18, "Vzz_axis": "at 21° to its shortest bond (to Ce)", "isotope": "35Cl", "quadrupole_coupling_size_MHz": 0.475, "highest_NQR_line_MHz": 0.239}}}, "ground_state": {"method": "r²SCAN+rVV10", "program": "dft", "energy_above_hull_meV_per_atom": 0, "magnetic_order": "antiferromagnetic", "kind_of_order_is_decided_in_this_method": false}, "notes_on_the_results": {"notes": ["In 10²¹ V/m², Vzz comes out as +10.5 (asymmetry 0.09) at Ce. That isn't given as a value, since the f shell may be partly filled, and this calculation can't be relied on for which of its orbitals are filled.", "By Löwdin's projections, Cl's p orbital along the axis of Vzz holds 1.80 electrons, and the two across it 1.80 each on average. These counts move charge from anions to cations, so they compare only between sites with like neighbours, and to about 0.03 electron. In our tests an imbalance of under 0.2 electron followed the gradient poorly.", "The remaining notes are on the crystal's structure and ground state.", "The magnetic order is undecided, since the states that were compared may fill their orbitals differently.", "Relaxing the crystal in its magnetic order failed or led to another order, so its structure is not its own minimum.", "A distortion to a lower symmetry strains the crystal by up to 0.4% and shifts atoms by up to 0.02 Å, which is averaged out in the structure that is given.", "Beside the open 4f shell of trivalent Ce, the gap in r²SCAN+rVV10 usually opens at the 4f levels, and one of this size was typically a third of HSE06's in our tests."]}, "run_times": {"this_property": ["r²SCAN+rVV10 single point with electric field gradients (16 atoms, 112 k-points, spin-polarised): 6.0 min on 16 vCPUs (AMD EPYC).", "r²SCAN+rVV10 single point (16 atoms, 112 k-points, spin-polarised): 5.2 min on 16 vCPUs (AMD EPYC).", "Together these used 3.0 vCPU-hours."]}}